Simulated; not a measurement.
{"formula": "NaErSe2", "space_group": "R-3m", "property": "electric field gradients and quadrupole couplings", "method": {"name": "r²SCAN", "program": "our DFT code", "known_error": "In our tests on 74 crystals, 83 quadrupole couplings of various elements lay typically 10% from the measured ones, and within 25% four times in five, though small ones can be far off."}, "notes": ["The gradients are for atoms at rest. Vzz is the tensor's principal value of largest size. A coupling is the size of eQVzz/h, for the isotope's tabulated quadrupole moment Q (Stone, IAEA, INDC(NDS)-0833, 2021).", "Any hyperfine field from the 4f moments of Er is left out.", "The remaining notes are on the crystal's structure and ground state.", "Er is calculated as trivalent, with its 4f electrons held in the core, so their moment and levels are left out. Its PAW file is pslibrary's, regenerated with an added f projector that was set by agreement with VASP.", "The gap in r²SCAN is usually too narrow, but the 4f levels that are left out, above all Pr's and Tb's, can really lie inside a wide gap, and make the real one narrower still."], "values": {"sites": {"Na": {"Vzz_1e21_V_per_m2": -0.141, "asymmetry": 0.0, "Vzz_axis": "along c", "isotope": "23Na", "quadrupole_coupling_size_MHz": 0.354, "highest_NQR_line_MHz": 0.177}, "Er": {"Vzz_1e21_V_per_m2": null}, "Se": {"Vzz_1e21_V_per_m2": -0.044, "asymmetry": 0.0}}}, "structure": {"cell": {"a": 4.087, "c": 20.746}, "sites": [["Na", "3a", 0, 0, 0], ["Er", "3b", 0, 0, 0.5], ["Se", "6c", 0, 0, 0.2429]], "relaxed_in": "r²SCAN", "starting_structure": "a calculated one from the Materials Project"}, "ground_state": {"method": "r²SCAN", "program": "our DFT code", "energy_above_hull_meV_per_atom": 0, "magnetic_order_without_4f_moments": "none"}, "notes_on_the_results": {"notes": ["In 10²¹ V/m², Vzz comes out as +1.4 (asymmetry 0.00) at Er. That isn't given as a value, since the 4f electrons are frozen as a round shell, which leaves out their own gradient."]}, "run_times": {"this_property": ["Our DFT code, r²SCAN single point with electric field gradients (4 atoms, 400 k-points): 4 s on 4 vCPUs (AMD EPYC)."]}}